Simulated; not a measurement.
{"material": "amorphous Zr₈₃Ba₁₇ oxide", "nominal_atomic_percent": {"Ba": 6.01, "O": 64.66, "Zr": 29.33}, "how_its_cells_were_made": "The learned potential PET-MAD-S 1.6 cooled 6 melts of about 99 atoms (starting temperature 3700 to 4200 K) at 82 to 91 K/ps, with its pressure corrected to DFT's, to 45% of their starting temperature, and then to 300 K in a few ps. VASP, in r²SCAN+rVV10 without spin, then relaxed each glass's atoms and volume at 0 K. Springs kept the hot anions from pairing. So fast a quench leaves more disorder than a real glass has, and the composition may really crystallise or unmix.", "cell": "Number 5 of 6. One cell's values scatter about the glass's.", "atoms_in_the_cell": {"Ba": 6, "O": 64, "Zr": 29}, "structure": {"method": "A learned potential's quench, last relaxed in r²SCAN+rVV10 by our DFT code.", "cubic_cell_side_angstrom": 11.121, "positions_angstrom": {"Ba": [[3.73, 10.69, 2.32], [3.72, 1.64, 5.91], [9.82, 1.5, 10.3], [5.33, 7.84, 4.45], [1.47, 3.48, 8.34], [0.21, 10.29, 7.72]], "O": [[3.39, 2.89, 9.98], [7.43, 8.75, 5.79], [6.02, 8.9, 1.96], [6.82, 2.79, 9.85], [7.38, 4.62, 8.17], [10.28, 7.29, 0.18], [4.59, 10.11, 5.94], [7.01, 8.76, 10.34], [10.96, 7.9, 2.74], [10.38, 9.59, 5.09], [8.27, 6.79, 3.9], [8.66, 8.69, 1.47], [3.01, 2.31, 3.32], [7.44, 6.18, 0.91], [10.22, 9.84, 10.31], [9.99, 5.02, 1.66], [7.38, 3.75, 3.25], [10.62, 4.15, 6.85], [5.54, 3.82, 0.83], [4.76, 0.67, 11.11], [9.61, 4.41, 9.77], [8.07, 1.41, 2.17], [3.1, 4.14, 1.43], [4.43, 8.9, 10.73], [7.27, 0.06, 0.17], [8.92, 1.87, 7.86], [5.67, 9.16, 8.17], [0.23, 1.31, 5.8], [4.99, 3.52, 7.53], [4.41, 5.49, 3.31], [0.7, 3.53, 0.17], [3.19, 5.54, 9.02], [0.44, 5.92, 8.84], [6.44, 1.08, 6.11], [6.28, 0.6, 8.51], [2.74, 7.83, 3.38], [1.71, 6.26, 0.49], [2.17, 8.34, 8.88], [6.08, 5.78, 5.89], [6.87, 10.75, 3.8], [5.56, 1.63, 2.44], [8.29, 3.3, 0.63], [9.96, 10.65, 2.25], [1.71, 9.23, 0.69], [8.84, 5.96, 6.21], [1.35, 4.8, 3.3], [8.34, 6.61, 9.42], [8.39, 10.0, 8.09], [10.97, 2.09, 2.75], [4.12, 6.61, 0.75], [1.98, 8.54, 6.3], [0.05, 6.94, 5.25], [9.01, 1.35, 4.54], [9.75, 4.06, 4.38], [5.33, 2.97, 4.64], [1.44, 10.48, 3.77], [3.56, 10.82, 8.74], [7.71, 3.22, 5.93], [9.86, 7.82, 7.66], [4.08, 7.12, 7.19], [5.69, 5.67, 9.89], [1.95, 5.11, 6.28], [1.11, 1.11, 9.19], [2.04, 1.05, 0.95]], "Zr": [[10.81, 9.17, 1.06], [9.2, 3.2, 2.48], [10.77, 0.32, 4.03], [6.73, 10.32, 6.87], [11.07, 5.37, 10.96], [2.07, 6.67, 7.56], [7.56, 4.73, 10.36], [2.73, 6.04, 2.41], [9.18, 7.92, 5.65], [9.67, 2.49, 6.15], [8.83, 8.61, 9.45], [1.12, 8.56, 4.35], [3.77, 9.21, 7.5], [6.92, 1.66, 4.17], [9.09, 6.82, 2.04], [5.75, 10.43, 9.94], [9.54, 5.7, 8.07], [4.66, 3.49, 2.84], [7.76, 10.4, 2.06], [5.36, 5.44, 7.76], [2.69, 7.91, 10.75], [6.85, 2.49, 7.81], [2.84, 1.01, 10.21], [1.59, 2.75, 1.91], [0.34, 5.04, 5.03], [7.58, 4.96, 4.93], [5.98, 7.59, 0.49], [4.03, 4.65, 10.75], [6.58, 1.99, 0.68]]}}, "density": {"method": "The volume that VASP's r²SCAN+rVV10 gave after the learned potential's quench.", "known_error": "It was 4% from the measured density (root mean square) in 45 oxide glasses and dense films.", "g_per_cm3": 5.42}, "thermal_conductivity": {"method": "Calculated by the harmonic theory of Allen and Feldman, in r²SCAN+rVV10 without spin, by our plane-wave PAW DFT code. That relaxed the cell's atoms again at its volume, to 0.003 eV/Å, and found its force constants by perturbation theory, at 500 eV and Γ. They were interpolated to 4×4×4 wavevectors, with the long-ranged forces of the Born charges. A mode's diffusivity sums its couplings to the others by the heat flux, and we gave that sum's delta function a Gaussian's standard deviation of 1.1 meV, which is four spacings of the lower half of the modes. The modes have Bose–Einstein statistics, and the structure is frozen at every temperature. Anharmonicity, the long free paths of sound waves, any electrons' heat and a film's interfaces are left out.", "known_error": "It usually reads low, and it failed its check on films. For about 55 bulk oxide glasses at room temperature, it gave a median 0.8 of the measured value, and 0.65 to 1.1 for eight in ten. About a quarter of those were measured as diffusivities, which we multiplied by our own heat capacities. For 19 oxide and nitride films the median was 0.8 too, but that range was 0.5 to 1.6, and it predicted the changes between one laboratory's films no better than assuming none. In–Zn and In–Ga–Zn oxides read 0.45 to 0.75, and no oxide of Hf or Zr could be checked. Other temperatures are nearly unchecked, and the cold values can be much lower still, as Si₃N₄'s was at 100 K.", "at_300_k_w_per_m_k": 0.831, "along_x_y_and_z_at_300_k_w_per_m_k": [0.801, 0.863, 0.83], "by_temperature_w_per_m_k": {"100 K": 0.419, "150 K": 0.582, "200 K": 0.697, "250 K": 0.776, "300 K": 0.831, "400 K": 0.899, "500 K": 0.936, "600 K": 0.958}}, "dielectric_response": {"method": "Perturbation theory in r²SCAN+rVV10 by our DFT code, on a shifted 2×2×2 mesh, with the ions' part from the harmonic modes at Γ. One soft mode can dominate that part in a cell.", "known_error": "These weren't themselves checked against measurements. In 356 oxide cells both constants were a median 2% above those of a method in VASP, whose static constant erred by about 25% against measured oxides. That one was 1.6 to 1.8 times too high for five of nine films with much La or Zr, and only 0.4 to 0.6 of the four highest measured constants, those of Nb₂O₅, SrTa₂O₆, LaLuO₃ and a bismuth borate.", "electronic_dielectric_constant": 4.35, "static_dielectric_constant": 23.6, "mean_born_charges_e": {"Ba": 2.85, "O": -2.55, "Zr": 5.03}}, "run_times": ["r²SCAN+rVV10 relaxation, perturbation theory with a field and Allen–Feldman sums in our DFT code (99 atoms): 591 s on 16 vCPUs (AMD EPYC)."]}